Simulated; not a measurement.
{"formula": "K2YbP4O12", "space_group": "I-4", "property": "refractive index and optical absorption", "method": {"name": "r²SCAN with spin–orbit coupling, by independent particles, with the shift that would give HSE06's gap without the coupling, and without excitons, local fields or phonons", "program": "dft"}, "notes": ["Optical spectrum by independent particles, in the DFT code with r²SCAN and spin–orbit coupling, on the structure that r²SCAN relaxed, without excitons, local fields or phonons. Each transition is smeared by 0.1 eV, which limits how well an onset is placed.", "The remaining notes are on the crystal's structure and ground state.", "r²SCAN binds trivalent Yb too weakly, by about 0.6 eV for each Yb atom beyond its usual error, and divalent YbCl₂ by 0.4, in our tests against measurement.", "r²SCAN puts ytterbium's filled 4f states too high, so the real gap may be much wider than r²SCAN's.", "With spin–orbit coupling a gap in r²SCAN is usually too narrow, so it needn't be nearer the real one than the gap without."], "caution": "Some of these results are doubtful; see the notes after them.", "structure": {"cell": {"a": 7.358, "c": 9.914}, "sites": [["K", "4e", 0, 0, 0.1733], ["Yb", "2c", 0, 0.5, 0.25], ["P", "8g", 0.1614, 0.2183, 0.5343], ["O", "8g", 0.0523, 0.8053, 0.5694], ["O", "8g", 0.1104, 0.6923, 0.0409], ["O", "8g", 0.1825, 0.7437, 0.3353]], "relaxed_in": "r²SCAN", "starting_structure": "a guess, made by putting other elements into another crystal's structure, and relaxing or resizing it with learned potentials"}, "values": {"refractive_index_at_589_nm": null, "onset_of_direct_absorption_at_1_per_μm_eV": null}, "ground_state": {"method": "r²SCAN", "program": "dft", "energy_above_hull_meV_per_atom": 31, "magnetic_order": "none"}, "notes_on_the_results": {"notes": ["Since the unshifted direct gap with the coupling is so narrow, none of the figures in these notes is given as a value.", "Every transition is moved up by 2.31 eV, which without the coupling would make the least direct gap 2.46 eV, as in HSE06. The coupling narrows r²SCAN's least direct gap by 0.13 eV, to 0.02 eV, which the shift makes 2.33 eV. It narrows r²SCAN's band gap by 0.13 eV, and the same change turns the 2.46 eV in HSE06 into 2.33 eV.", "Averaged over polarisations, absorption reaches 1 per μm (10⁴ cm⁻¹) at 2.33 eV, which is at the band gap of 2.33 eV, and 10 per μm at 2.33 eV. At 589 nm (2.10 eV) there is none.", "Up to 9 eV, the mean ε₂, smoothed by 0.1 eV, has peaks of 23 at 2.4 eV, 0.41 at 4.3 eV and 0.33 at 5.6 eV.", "With the ions held, the mean permittivity is 4.49 in the static limit, for a long-wave index of 2.12 and a birefringence of 0.127. At 589 nm the mean refractive index is 3.41 (3.27 across c and 3.67 along c), with a birefringence of 0.395. The mean index doesn't rise from 656 nm to 486, where it is 2.80 and 1.07, so it has no Abbe number.", "Sunlight (AM1.5G) offers 8.6 mA/cm² above the band gap of 2.33 eV, of which a film 500 nm thick on a mirror, with no reflection at its front, absorbs 8.4. With only the radiative loss of a perfect absorber with that gap, the film's efficiency would be 15.6%.", "Without the coupling, by the same functional and shift, absorption would reach 1 per μm at 2.46 eV, which is at its band gap of 2.46 eV; the index at 589 nm would be 1.62; the film's efficiency would be 10.9%.", "Local fields, which are strong in a molecule or a molecular ion, would lower the index most along its bonds, and can halve the birefringence. The shift exceeds the unshifted direct gap with the coupling, so the strength of the absorption near the edge is uncertain. With the coupling the unshifted direct gap is under 0.15 eV. In this sum one k-point at so narrow a gap stands for its whole cell of the mesh, or is missed, so the absorption near the edge and the permittivity can be out several times over. r²SCAN misplaces the f levels of Yb, so the transitions from or to them are unreliable.", "The remaining notes are on the crystal's structure and ground state.", "Spin–orbit coupling takes the ground state's density of states at the Fermi level from 0.00 to 1.08 per eV per atom."], "on_the_method": {"known_error": "Our tests don't cover a spectrum that fails its checks."}}, "run_times": {"this_property": ["r²SCAN single point (19 atoms, 45 k-points): 8 s on 4 vCPUs (AMD EPYC).", "HSE06 single point (19 atoms, 4×4×4 k-mesh): 2.0 min on 16 vCPUs (Intel Xeon).", "r²SCAN+SOC single point with band energies (19 atoms, 4×4×4 k-mesh, with a search for the band edges over many further k-points): 45 s on 16 vCPUs (Intel Xeon).", "r²SCAN+SOC ground state and band symmetries (19 atoms, 4×4×4 k-mesh): 97 s on 16 vCPUs (Intel Xeon).", "r²SCAN+SOC single point with independent-particle optics (19 atoms, 108 k-points, 2,916-point k-mesh for the optics, 126 empty bands): 38 min on 32 vCPUs (Intel Xeon).", "r²SCAN single point with independent-particle optics (19 atoms, 108 k-points, 2,916-point k-mesh for the optics, 130 bands): 3.0 min on 16 vCPUs (Intel Xeon).", "r²SCAN single point with independent-particle optics (19 atoms, 5×5×5 k-mesh, 130 bands, k·p interpolation between the k-points): 1.8 min on 4 vCPUs (Intel Xeon).", "Together these used 23 vCPU-hours."]}}